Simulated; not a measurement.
{"title": "Pb (adatom) + Si (top layer) → Pb (top layer) + Si (adatom), on Si(001)-2×1, strained by +1.5% in its plane, with its path", "sort": "an adatom's exchange into the top layer", "process": "epitaxy on Si from the vapour, or its doping, pretreatment or contamination", "equation": "Pb (adatom) + Si (top layer) → Pb (top layer) + Si (adatom)", "surface": "Si(001)-2×1, strained by +1.5% in its plane: rows of dimers, eight to a cell. It is clean. Before the step it holds one adatom, in the lowest place that was found outside the top layer. The displaced atom ends wherever the lowest path that was found leaves it, which needn't be its own lowest place.", "series": [{"series": "an adatom's exchange into the top layer, as the dopant changes (crystal: Si; face: (001)-2×1; cover: none; strain: strained by +1.5% in its plane)", "what_changes": "the dopant", "here": "Pb"}, {"series": "an adatom's exchange into the top layer, as the strain changes (dopant: Pb; crystal: Si; face: (001)-2×1; cover: none)", "what_changes": "the strain", "here": "strained by +1.5% in its plane"}], "method": {"slab": "The slab has 7 atomic layers, and was built, before its strain, at the bulk's r²SCAN+rVV10 lattice constants. Its lowest two layers are held, as is the underside's ending of H. The top's reconstruction and cover were chosen, and weren't tested against others. For this record DFT relaxed all but the 64 held atoms of the slab's 145 (PbSi₁₁₂H₃₂), in a periodic cell of 15.61 by 15.61 Å at 90° (2.44 nm²) that is 25 Å high.", "dft": "Plane-wave PAW DFT in our DFT code, with a cutoff of 510 eV (around which the plane waves fade out), the single k-point (0.25, 0.25), Gaussian smearing of 0.02 eV and a dipole correction. Structures were converged on r²SCAN+rVV10's own forces, to 0.03 eV/Å unless a doubt says otherwise, by our optimiser, in which a learned potential only chooses the next point. Each energy is then a single point with a search for lower electronic states, magnetic ones included. The values in HSE06-D3(BJ), rev-vdW-DF2 and RPBE are such single points on r²SCAN+rVV10's structures, and not those methods' own minima or saddles. RPBE has no dispersion term, so can put a state that dispersion binds, as it does a large adsorbed molecule, far too high.", "search": "Paths were searched with the potential PET-MAD (PET-MAD-S 1.6, learned from r²SCAN without spin), with D3(BJ) added. It relaxed 32 chains of images to 8 given ends, and found 31 paths, repeats included. 4 of the lowest paths were then tried in DFT. The record gives one that runs downhill from the gas if there is one, and otherwise the lowest, preferring those without side reactions. Each saddle has a negative curvature in DFT, and was followed down on both sides. A lower path, or another reaction altogether, may exist.", "zero_point_terms": "They are harmonic, from the vibrations of 8 atoms at and around the reacting bonds, with all the others held. Each is for r²SCAN+rVV10's own states, and needn't suit a method whose value is between others.", "warnings": "The optimiser's points go through the program's interface for dynamics, which can warn of a trajectory's energy whenever the search jumps to an unrelated structure. A real change of electronic state at a given structure shows against its single point, and is then listed as a doubt."}, "known_errors": ["This sort of step hasn't been checked against measurements. Where 17 of our saddles' energies from the gas were set against experiments, mostly for small molecules on silicon and metals, r²SCAN+rVV10 was off by 0.38 eV on average (70% of their mean size), and too low in 16. On the same structures the error was 0.30 eV (55%) in rev-vdW-DF2, 0.28 eV (51%) in RPBE.", "In 94 random steps of this kind, a second search with two to four times the tries found a path more than 0.1 eV lower, or one with no barrier, in 6, where barriers averaged 1.0 eV. Six slower ones hadn't ended, and neither search can find a mechanism that wasn't among its routes.", "On our structures, mostly of non-metals, VASP's single points repeated 133 of r²SCAN+rVV10's barriers to 0.008 eV on average (1% of their mean size), and 159 reaction energies to 0.012 eV (1%). A finer k-mesh moved such values by under 0.01 eV on average (under 1%), and by 0.17 eV at most.", "Energies are electronic ones, extrapolated to no smearing, with no zero-point, thermal or entropy terms and no spin–orbit coupling. They hold for this slab and coverage, and the slab's size wasn't varied for this case."], "doubts": ["Some of these results are doubtful; see the notes after them."], "reacting_bonds": {"site_and_mechanism": "the Pb adatom takes a top Si atom's place, and pushes it out onto the surface"}, "outcome": "Two saddles were found on the path.", "values": [{"quantity": "barrier", "definition": "The energy of saddle 2 less that of the surface before the step. It's the path's largest rise from a minimum to a later saddle.", "eV": {"r²SCAN+rVV10": 1.7, "HSE06-D3(BJ)": 1.7, "rev-vdW-DF2": 1.86, "RPBE": 2.09}, "agreement": "The slab's 3 methods with dispersion span 0.16 eV, or 9% of r²SCAN+rVV10's value.", "zero_point_term_to_add_eV": {"r²SCAN+rVV10": -0.03}}, {"quantity": "reverse barrier", "definition": "The energy of saddle 2 less that of the path's end. It's the largest such rise on the way back from the path's end.", "eV": {"r²SCAN+rVV10": 1.4, "HSE06-D3(BJ)": 1.42, "rev-vdW-DF2": 1.58, "RPBE": 1.68}, "agreement": "The slab's 3 methods with dispersion span 0.18 eV, or 13% of r²SCAN+rVV10's value.", "zero_point_term_to_add_eV": {"r²SCAN+rVV10": -0.02}}, {"quantity": "reaction energy", "definition": "The energy of the path's end less that of the surface before the step. It's negative where the step releases energy. The product is the minimum in which this path ends, and may not be the lowest.", "eV": {"r²SCAN+rVV10": 0.3, "HSE06-D3(BJ)": 0.28, "rev-vdW-DF2": 0.27, "RPBE": 0.41}, "agreement": "The slab's 3 methods with dispersion agree on the sign, and span 0.03 eV, or 10% of r²SCAN+rVV10's value. RPBE, without dispersion, has the same sign as r²SCAN+rVV10.", "zero_point_term_to_add_eV": {"r²SCAN+rVV10": -0.01}}], "rate_constants": {"about": "log₁₀ of rates in s⁻¹ over one saddle at one site, by harmonic transition-state theory. Each takes its method's energies, and r²SCAN+rVV10's quantum vibrations of the atoms that the zero-point terms cover, with those under 50 cm⁻¹ raised to that. The spread is that of the methods with dispersion. It isn't the whole error, since tunnelling, other paths, anharmonic motion and the other atoms' entropy are left out. None is given where a barrier is too low for the theory, or from a molecule that the method binds by under 3kT. They haven't been checked against measurements, and aren't rates of growth or etching.", "tables": [{"of": "From the surface before the step over saddle 2.", "rates": [{"celsius": 400, "log10_per_second": {"r²SCAN+rVV10": 0.7, "HSE06-D3(BJ)": 0.7, "rev-vdW-DF2": -0.4, "RPBE": -2.2}, "spread_in_decades": 1.1}, {"celsius": 600, "log10_per_second": {"r²SCAN+rVV10": 3.6, "HSE06-D3(BJ)": 3.6, "rev-vdW-DF2": 2.7, "RPBE": 1.4}, "spread_in_decades": 0.9}, {"celsius": 800, "log10_per_second": {"r²SCAN+rVV10": 5.5, "HSE06-D3(BJ)": 5.5, "rev-vdW-DF2": 4.7, "RPBE": 3.6}, "spread_in_decades": 0.8}, {"celsius": 1000, "log10_per_second": {"r²SCAN+rVV10": 6.7, "HSE06-D3(BJ)": 6.7, "rev-vdW-DF2": 6.1, "RPBE": 5.2}, "spread_in_decades": 0.6}]}, {"of": "Backwards from the path's end over saddle 2.", "rates": [{"celsius": 400, "log10_per_second": {"r²SCAN+rVV10": 2.7, "HSE06-D3(BJ)": 2.5, "rev-vdW-DF2": 1.3, "RPBE": 0.6}, "spread_in_decades": 1.4}, {"celsius": 600, "log10_per_second": {"r²SCAN+rVV10": 5.1, "HSE06-D3(BJ)": 5.0, "rev-vdW-DF2": 4.0, "RPBE": 3.5}, "spread_in_decades": 1.1}, {"celsius": 800, "log10_per_second": {"r²SCAN+rVV10": 6.6, "HSE06-D3(BJ)": 6.5, "rev-vdW-DF2": 5.7, "RPBE": 5.3}, "spread_in_decades": 0.9}, {"celsius": 1000, "log10_per_second": {"r²SCAN+rVV10": 7.6, "HSE06-D3(BJ)": 7.5, "rev-vdW-DF2": 6.9, "RPBE": 6.5}, "spread_in_decades": 0.7}]}]}, "notes": ["Where two minima follow each other on the path, the saddle between them wasn't located. They can differ in conformation or in bonding.", "HSE06-D3(BJ)'s values are less sure, since the program warned of the surface before the step, saddle 1, saddle 2 and the path's end (dispersion reference change).", "rev-vdW-DF2's values are less sure, since the program warned of saddle 1 (changed order, unconfirmed state).", "In rev-vdW-DF2 the atoms' moments differ much from r²SCAN+rVV10's in saddle 2.", "RPBE's values are less sure, since the program warned of saddle 1 (changed order, unconfirmed state)."], "states": {"about": "All of these are r²SCAN+rVV10's, unless a key names another method. An atom's number is its place in the cell, and a bonded neighbour is any atom within about 1.3 times the sum of the covalent radii, which at a saddle can be a mere contact. Energies count from the surface before the step, with any arriving gas far away. An imaginary wavenumber is from DFT's curvature along a direction that the optimiser's model gave, so its size is a lower limit. Bader's charges are left out where their basins were doubtful, and on a slab with covalent bonds between like atoms, where their signs can mislead. Löwdin's are on another scale, and are too positive by the electrons that their orbitals miss, as their mean shows. Atoms' moments are Hirshfeld's. A slab's gap and edges are those of the whole thin slab at its k-points, surface states and underside included, so they aren't the material's own. Those points omit Γ, so they can overstate even the slab's gap, and serve only to compare states. The dipole is the whole cell's, and is positive where its positive end is on top.", "in_order": [{"state": "the surface before the step", "is": "a minimum", "energy_eV": 0.0, "bonded_neighbours_Å": {"Si15": "Si27 2.37, Si31 2.40, Si16 2.40, Pb145 2.87", "Pb145": "Si16 2.73, Si15 2.87, Si12 3.22"}, "loewdin_charges_e": {"Si15": -0.12, "Pb145": 0.29, "mean of all atoms": 0.04}, "gap_eV": {"r²SCAN+rVV10": 0.28, "HSE06-D3(BJ)": 0.62}, "band_edges_from_the_vacuum_eV": {"r²SCAN+rVV10": {"highest_filled": -4.81, "lowest_empty": -4.54}, "HSE06-D3(BJ)": {"highest_filled": -4.95, "lowest_empty": -4.33}}, "dipole_e_Å": 0.06}, {"state": "the path's start", "is": "a minimum", "energy_eV": 0.0}, {"state": "intermediate 1", "is": "a minimum", "energy_eV": 0.25, "other_bonds_since_the_reactants": "Si11–Pb145 formed"}, {"state": "saddle 1", "is": "a saddle", "energy_eV": 0.49, "imaginary_wavenumber_per_cm": 69, "bonded_neighbours_Å": {"Si15": "Si16 2.35, Si31 2.35, Si27 2.35, Pb145 2.77", "Pb145": "Si15 2.77, Si11 2.83"}, "loewdin_charges_e": {"Si15": 0.0, "Pb145": 0.35, "mean of all atoms": 0.04}, "moments_muB": {"cell": 0.0, "Si12": 0.53, "Si1": 0.46, "Si9": -0.46, "Si2": -0.46}, "gap_eV": {"r²SCAN+rVV10": 0.44, "HSE06-D3(BJ)": 0.67}, "dipole_e_Å": 0.16, "other_bonds_since_the_reactants": "Si11–Pb145 formed, and Si12–Pb145 and Si16–Pb145 parted"}, {"state": "intermediate 2", "is": "a minimum", "energy_eV": 0.02, "other_bonds_since_the_reactants": "Si11–Pb145 and Si27–Pb145 formed, and Si12–Pb145 and Si16–Pb145 parted"}, {"state": "saddle 2", "is": "a saddle", "energy_eV": 1.7, "imaginary_wavenumber_per_cm": 78, "bonded_neighbours_Å": {"Si15": "Si16 2.28, Pb145 2.72", "Pb145": "Si15 2.72, Si27 2.79, Si31 2.84"}, "loewdin_charges_e": {"Si15": 0.03, "Pb145": 0.18, "mean of all atoms": 0.04}, "moments_muB": {"cell": 0.0, "Si1": 0.46, "Si2": -0.46, "Si10": 0.46, "Si9": -0.46}, "gap_eV": {"r²SCAN+rVV10": 0.48, "HSE06-D3(BJ)": 0.75}, "dipole_e_Å": -0.08, "other_bonds_since_the_reactants": "Si27–Pb145 and Si31–Pb145 formed, and Si12–Pb145, Si15–Si27, Si15–Si31 and Si16–Pb145 parted"}, {"state": "intermediate 3", "is": "a minimum", "energy_eV": 0.89, "other_bonds_since_the_reactants": "Si4–Si15, Si15–Si32, Si27–Pb145 and Si31–Pb145 formed, and Si12–Pb145, Si15–Si27 and Si15–Si31 parted"}, {"state": "the path's end", "is": "a minimum", "energy_eV": 0.3, "bonded_neighbours_Å": {"Si15": "Si16 2.38, Si4 2.39, Si32 2.43", "Pb145": "Si31 2.77, Si16 2.77, Si27 2.78"}, "loewdin_charges_e": {"Si15": 0.01, "Pb145": 0.08, "mean of all atoms": 0.04}, "gap_eV": {"r²SCAN+rVV10": 0.37, "HSE06-D3(BJ)": 0.73}, "dipole_e_Å": -0.16, "other_bonds_since_the_reactants": "Si4–Si15, Si15–Si32, Si27–Pb145 and Si31–Pb145 formed, and Si12–Pb145, Si15–Si27, Si15–Si31 and Si15–Pb145 parted"}]}, "structures": {"about": "Positions in Å of the reacting groups and the atoms that hold them, with the vacuum along +z. The slab is periodic in its plane, so two bonded atoms may be printed a cell apart. The minima and saddles are r²SCAN+rVV10's.", "the path's start": "Si4 11.04 15.61 15.06; Si11 8.73 7.76 14.32; Si12 10.94 7.96 15.02; Si15 8.65 11.56 14.97; Si16 11.05 11.67 14.77; Si27 7.92 9.81 13.56; Si31 7.94 13.52 13.79; Si32 11.60 13.72 13.73; Pb145 10.25 10.37 17.03", "saddle 1": "Si4 10.87 15.58 14.76; Si11 8.58 7.87 14.84; Si12 10.94 7.84 14.72; Si15 8.64 11.66 14.64; Si16 10.96 11.62 15.00; Si27 7.94 9.72 13.50; Si31 7.87 13.66 13.69; Si32 11.56 13.58 13.77; Pb145 8.28 9.92 16.77", "saddle 2": "Si4 10.94 15.51 14.89; Si11 8.78 7.77 14.40; Si12 11.00 7.81 15.12; Si15 9.62 12.81 15.96; Si16 11.32 11.78 14.85; Si27 7.85 9.78 13.73; Si31 7.91 13.63 13.68; Si32 11.69 13.68 13.59; Pb145 7.16 11.71 15.63", "the path's end": "Si4 10.97 15.46 14.91; Si11 8.79 7.81 14.40; Si12 11.00 7.86 15.07; Si15 12.32 13.68 15.77; Si16 10.98 11.89 14.94; Si27 7.87 9.82 13.74; Si31 7.81 13.63 13.65; Si32 11.66 13.66 13.43; Pb145 8.31 11.78 15.66"}, "notes_on_the_results": {"doubts": ["In at least one state a bare dimer is flat, with opposed spins, where the clean face's are buckled. ", "The total spin changes between the path's start and intermediate 1. The crossing between the spin states wasn't calculated, and may lie higher or slow the step.", "The total spin changes between intermediate 1 and saddle 1. The crossing between the spin states wasn't calculated, and may lie higher or slow the step.", "The program warned of the electronic state or energy of saddle 1 (changed order).", "The program warned of the electronic state or energy of intermediate 2 (changed order)."]}, "run_times": ["relaxations with the learned potential PET-MAD and D3(BJ), 5 runs (145 atoms): 77 to 389 s each on 8 vCPUs (AMD EPYC, Intel Xeon).", "r²SCAN+rVV10 relaxation in our DFT code, with the learned potential PET-MAD choosing the steps, 10 runs (145 atoms): 81 to 548 s each on 16 vCPUs (AMD EPYC, Intel Xeon).", "r²SCAN+rVV10 single point in our DFT code, with a search for lower electronic states, 25 runs (145 atoms): 161 to 948 s each on 16 vCPUs (AMD EPYC, Intel Xeon, Intel Xeon 6975P-C).", "search for the step's paths with the learned potential PET-MAD and D3(BJ) (145 atoms): 3,289 s on 16 vCPUs (Intel Xeon).", "r²SCAN+rVV10 search for saddles and their ends in our DFT code, with the learned potential PET-MAD choosing the steps, 6 runs (145 atoms): 4,559 to 48,149 s each on 16 vCPUs (AMD EPYC, Intel Xeon).", "rev-vdW-DF2 single point in our DFT code, with a search for lower electronic states (145 atoms): 178 s on 16 vCPUs (Intel Xeon).", "RPBE single point in our DFT code, with a search for lower electronic states (145 atoms): 151 s on 16 vCPUs (Intel Xeon).", "HSE06-D3(BJ) single point in our DFT code, with a search for lower electronic states (145 atoms): 22 s on one H100.", "rev-vdW-DF2 single points on 3 structures in our DFT code, with a search for lower electronic states (145 atoms): 1,940 s on 16 vCPUs (Intel Xeon).", "RPBE single points on 3 structures in our DFT code, with a search for lower electronic states (145 atoms): 1,619 s on 16 vCPUs (Intel Xeon).", "HSE06-D3(BJ) single points on 3 structures in our DFT code, with a search for lower electronic states (145 atoms): 82 s on one H100.", "r²SCAN+rVV10 force constants by finite differences in our DFT code, 4 runs (145 atoms): 520 to 6,918 s each on 16 vCPUs (AMD EPYC, AMD EPYC 9755, Intel Xeon)."]}